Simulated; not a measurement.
{"formula": "Ba2BiCoO5", "space_group": "Cmc2_1", "property": "infrared spectrum", "method": {"name": "r²SCAN+U (U = 2.3 eV on Co), from the harmonic vibrations at Γ and the Born charges, with those charges from Berry phases, and with the electronic permittivity in HSE06", "program": "dft", "known_error": "In our tests of r²SCAN on 200 measured infrared and Raman lines of 41 crystals, half of the frequencies were within 1.6% and nine in ten within 7%, soft ones worst, but no intensity was compared with a measurement; none of those tests was on a magnet."}, "notes": ["In our tests HSE06's electronic permittivity was 5% below the measured one in MnO, and 7 to 25% below PBEsol+U's in four oxides.", "By symmetry, the optical modes are 9A2, seen in Raman spectra alone; and 17A1 + 8B1 + 17B2, seen in both Raman and infrared spectra.", "Only a few kinds of bond are examined in naming a mode's motion, so it may also stretch others.", "The magnetic order has less symmetry than the atoms, and the modes are averaged over its domains, so any splitting that it causes is left out.", "The lines are at their harmonic, transverse frequencies, and a negative one is imaginary. Stability away from Γ wasn't calculated. Intensities are areas, averaged over directions and for a mole of the formula as it's written. A relative one has the largest as 100, and is null where symmetry forbids the line. Brackets give the direction of the field that is absorbed. Only the main shares of the kinetic energy are given.", "r²SCAN can greatly overstate the polar distortion of a salt of Pb or Bi, and the frequencies and the static permittivity may then be well off.", "The values leave out spin–orbit coupling.", "The remaining notes are on the crystal's structure and ground state.", "In our tests on oxides, the gap in r²SCAN with a U missed measured ones by 0.5 eV on average, and was about as often too wide as too narrow.", "r²SCAN+U can choose the wrong magnetic order, or give one to a crystal that really has none."], "caution": "Some of these results are doubtful; see the notes after them.", "structure": {"cell": {"a": 3.574, "b": 14.265, "c": 12.275}, "sites": [["Ba", "4a", 0, 0.0817, 0], ["Ba", "4a", 0, 0.1565, 0.3062], ["Bi", "4a", 0, 0.1964, 0.5827], ["Co", "4a", 0, 0.4542, 0.2425], ["O", "4a", 0, 0.0151, 0.6889], ["O", "4a", 0, 0.2625, 0.9626], ["O", "4a", 0, 0.3273, 0.2088], ["O", "4a", 0, 0.334, 0.6371], ["O", "4a", 0, 0.4875, 0.874]], "relaxed_in": "r²SCAN+U (U = 2.3 eV on Co)", "starting_structure": "a calculated one from the Alexandria database"}, "values": {"infrared_active_lines": 42, "strongest_line_cm-1": null, "as_calculated_for_the_unstable_structure": {"strongest_line_cm-1": null, "its_intensity_km_per_mol": null, "total_intensity_km_per_mol": 7753, "highest_polar_longitudinal_frequency_cm-1": 657, "lines": [{"frequency_cm-1": -55, "symmetry": "B1 (∥ a)", "relative_intensity": 100, "raman_active": true, "kinetic_energy": "Bi 55%, O 30%"}, {"frequency_cm-1": -46, "symmetry": "A2", "relative_intensity": null, "raman_active": true, "kinetic_energy": "Bi 87%"}, {"frequency_cm-1": 49, "symmetry": "A1 (∥ c)", "relative_intensity": 0, "raman_active": true, "kinetic_energy": "Bi 50%, Ba 33%"}, {"frequency_cm-1": 55, "symmetry": "A2", "relative_intensity": null, "raman_active": true, "kinetic_energy": "Ba 83%"}, {"frequency_cm-1": 62, "symmetry": "A1 (∥ c)", "relative_intensity": 0, "raman_active": true, "kinetic_energy": "Ba 68%, Bi 19%"}, {"frequency_cm-1": 65, "symmetry": "A2", "relative_intensity": null, "raman_active": true, "kinetic_energy": "Ba 89%"}, {"frequency_cm-1": 68, "symmetry": "B1 (∥ a)", "relative_intensity": 0, "raman_active": true, "kinetic_energy": "Ba 97%"}, {"frequency_cm-1": 75, "symmetry": "B2 (∥ b)", "relative_intensity": 0, "raman_active": true, "kinetic_energy": "Ba 61%, Bi 36%"}, {"frequency_cm-1": 78, "symmetry": "A1 (∥ c)", "relative_intensity": 0, "raman_active": true, "kinetic_energy": "Ba 59%, Co 20%"}, {"frequency_cm-1": 85, "symmetry": "B2 (∥ b)", "relative_intensity": 0, "raman_active": true, "kinetic_energy": "Bi 46%, Ba 38%"}, {"frequency_cm-1": 92, "symmetry": "A2", "relative_intensity": null, "raman_active": true, "kinetic_energy": "O 41%, Co 32%, Ba 20%"}, {"frequency_cm-1": 99, "symmetry": "B1 (∥ a)", "relative_intensity": 62, "raman_active": true, "kinetic_energy": "Ba 44%, O 33%, Co 20%"}, {"frequency_cm-1": 110, "symmetry": "B2 (∥ b)", "relative_intensity": 0, "raman_active": true, "kinetic_energy": "Ba 86%"}, {"frequency_cm-1": 114, "symmetry": "B2 (∥ b)", "relative_intensity": 3, "raman_active": true, "kinetic_energy": "Ba 43%, Bi 42%"}, {"frequency_cm-1": 123, "symmetry": "A1 (∥ c)", "relative_intensity": 24, "raman_active": true, "kinetic_energy": "Ba 60%, Bi 17%, O 15%"}, {"frequency_cm-1": 127, "symmetry": "B2 (∥ b)", "relative_intensity": 0, "raman_active": true, "kinetic_energy": "Co 44%, Ba 35%, O 19%"}, {"frequency_cm-1": 135, "symmetry": "B1 (∥ a)", "relative_intensity": 85, "raman_active": true, "kinetic_energy": "Co 54%, O 41%"}, {"frequency_cm-1": 141, "symmetry": "B2 (∥ b)", "relative_intensity": 20, "raman_active": true, "kinetic_energy": "Ba 50%, Co 30%, O 16%"}, {"frequency_cm-1": 143, "symmetry": "A1 (∥ c)", "relative_intensity": 0, "raman_active": true, "kinetic_energy": "Ba 46%, Co 27%"}, {"frequency_cm-1": 144, "symmetry": "A2", "relative_intensity": null, "raman_active": true, "kinetic_energy": "O 52%, Co 41%"}, {"frequency_cm-1": 152, "symmetry": "A1 (∥ c)", "relative_intensity": 5, "raman_active": true, "kinetic_energy": "Ba 58%, O 17%, Co 16%"}, {"frequency_cm-1": 161, "symmetry": "A1 (∥ c)", "relative_intensity": 6, "raman_active": true, "kinetic_energy": "O 31%, Co 27%, Ba 22%"}, {"frequency_cm-1": 176, "symmetry": "B2 (∥ b)", "relative_intensity": 6, "raman_active": true, "kinetic_energy": "Ba 35%, O 28%, Co 22%"}, {"frequency_cm-1": 215, "symmetry": "A1 (∥ c)", "relative_intensity": 0, "raman_active": true, "kinetic_energy": "O 89%"}, {"frequency_cm-1": 228, "symmetry": "B2 (∥ b)", "relative_intensity": 31, "raman_active": true, "kinetic_energy": "O 96%"}, {"frequency_cm-1": 240, "symmetry": "A1 (∥ c)", "relative_intensity": 78, "raman_active": true, "kinetic_energy": "O 85%"}, {"frequency_cm-1": 241, "symmetry": "B1 (∥ a)", "relative_intensity": 70, "raman_active": true, "kinetic_energy": "O 92%"}, {"frequency_cm-1": 242, "symmetry": "A1 (∥ c)", "relative_intensity": 6, "raman_active": true, "kinetic_energy": "O 93%"}, {"frequency_cm-1": 242, "symmetry": "A2", "relative_intensity": null, "raman_active": true, "kinetic_energy": "O 92%"}, {"frequency_cm-1": 255, "symmetry": "B2 (∥ b)", "relative_intensity": 3, "raman_active": true, "kinetic_energy": "O 98%"}, {"frequency_cm-1": 280, "symmetry": "A2", "relative_intensity": null, "raman_active": true, "kinetic_energy": "O 98%"}, {"frequency_cm-1": 283, "symmetry": "B1 (∥ a)", "relative_intensity": 2, "raman_active": true, "kinetic_energy": "O 99%"}, {"frequency_cm-1": 304, "symmetry": "B2 (∥ b)", "relative_intensity": 33, "raman_active": true, "kinetic_energy": "O 86%"}, {"frequency_cm-1": 314, "symmetry": "A2", "relative_intensity": null, "raman_active": true, "kinetic_energy": "O 98%"}, {"frequency_cm-1": 316, "symmetry": "B2 (∥ b)", "relative_intensity": 24, "raman_active": true, "kinetic_energy": "O 83%"}, {"frequency_cm-1": 316, "symmetry": "B1 (∥ a)", "relative_intensity": 5, "raman_active": true, "kinetic_energy": "O 98%"}, {"frequency_cm-1": 318, "symmetry": "A1 (∥ c)", "relative_intensity": 3, "raman_active": true, "kinetic_energy": "O 83%, Co 16%"}, {"frequency_cm-1": 324, "symmetry": "A1 (∥ c)", "relative_intensity": 31, "raman_active": true, "kinetic_energy": "O 76%, Co 21%"}, {"frequency_cm-1": 340, "symmetry": "B2 (∥ b)", "relative_intensity": 0, "raman_active": true, "kinetic_energy": "O 94%"}, {"frequency_cm-1": 365, "symmetry": "A1 (∥ c)", "relative_intensity": 3, "raman_active": true, "kinetic_energy": "O 98%"}, {"frequency_cm-1": 366, "symmetry": "B2 (∥ b)", "relative_intensity": 25, "raman_active": true, "kinetic_energy": "O 91%"}, {"frequency_cm-1": 394, "symmetry": "A1 (∥ c)", "relative_intensity": 9, "raman_active": true, "kinetic_energy": "O 94%"}, {"frequency_cm-1": 420, "symmetry": "B1 (∥ a)", "relative_intensity": 76, "raman_active": true, "kinetic_energy": "O 94%", "motion": "stretches Co–O"}, {"frequency_cm-1": 420, "symmetry": "A2", "relative_intensity": null, "raman_active": true, "kinetic_energy": "O 94%", "motion": "stretches Co–O"}, {"frequency_cm-1": 421, "symmetry": "B2 (∥ b)", "relative_intensity": 0, "raman_active": true, "kinetic_energy": "O 90%"}, {"frequency_cm-1": 529, "symmetry": "A1 (∥ c)", "relative_intensity": 0, "raman_active": true, "kinetic_energy": "O 93%"}, {"frequency_cm-1": 540, "symmetry": "B2 (∥ b)", "relative_intensity": 65, "raman_active": true, "kinetic_energy": "O 94%"}, {"frequency_cm-1": 588, "symmetry": "A1 (∥ c)", "relative_intensity": 15, "raman_active": true, "kinetic_energy": "O 84%, Co 15%", "motion": "stretches Co–O"}, {"frequency_cm-1": 588, "symmetry": "B2 (∥ b)", "relative_intensity": 12, "raman_active": true, "kinetic_energy": "O 91%", "motion": "stretches Co–O"}, {"frequency_cm-1": 605, "symmetry": "A1 (∥ c)", "relative_intensity": 43, "raman_active": true, "kinetic_energy": "O 87%", "motion": "stretches Co–O"}, {"frequency_cm-1": 640, "symmetry": "B2 (∥ b)", "relative_intensity": 10, "raman_active": true, "kinetic_energy": "O 80%, Co 19%", "motion": "stretches Co–O"}]}}, "ground_state": {"method": "r²SCAN+U", "program": "dft", "energy_above_hull_meV_per_atom": 76, "magnetic_order": "antiferromagnetic"}, "notes_on_the_results": {"notes": ["The mode at 55i cm⁻¹ would give the strongest line if its frequency were real. The second strongest line, at 135 cm⁻¹, is 85% as strong as the strongest, so a small error could make them change places. No line or strength counts as a value, since the structure is unstable.", "The Born charges, as means over directions and each element's atoms, are 2.85 for Ba, 3.83 for Bi, 3.27 for Co and −2.56 for O. A line's dipole needn't follow from the mean Born charges, since their principal values run from 2.34 to 3.54 for Ba, from 2.37 to 5.66 for Bi, from 1.62 to 4.67 for Co and from −4.18 to −1.38 for O.", "An imaginary frequency means that in r²SCAN+U the crystal would distort along that vibration. Moving the atoms along the vibration at 55i cm⁻¹ would lower the space group to Cc."]}, "run_times": {"this_property": ["r²SCAN+U finite-difference Γ-point phonons with their ground state (36 atoms, 40 k-points, spin-polarised): 72 min on 16 vCPUs (Intel Xeon).", "r²SCAN+U single point with Berry-phase polarisation, 55 runs (36 atoms, 90 k-points, spin-polarised): 2.2 to 7.6 min each on 16 vCPUs, summing to 3.9 h.", "HSE06 single point (36 atoms, 12 k-points, spin-polarised): 24 min on 16 vCPUs (Intel Xeon).", "HSE06 DFPT permittivity and Born charges with their ground state (36 atoms, 12 k-points, further k-points of its own for the field's response, spin-polarised): 30 min on 32 vCPUs (Intel Xeon).", "Together these used 103 vCPU-hours."]}}